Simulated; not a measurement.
{"formula": "Zn4InGaO7", "space_group": "P6_3/mmc", "property": "dielectric response", "method": {"name": "r²SCAN perturbation theory, at 0 K", "program": "dft", "known_error": "In our tests against measurements, in r²SCAN, electronic permittivities of main-group and closed-shell compounds were typically 4% too high (65 crystals), and static ones under 20 were 4% off (85, mostly measured at room temperature)."}, "notes": ["The indices and the reflectance, at normal incidence, hold well below the gap and above the vibrations, and the polarisability is by Clausius and Mossotti's relation. A single permittivity is a mean over directions, and the single index and the reflectance follow from the mean electronic permittivity. The principal indices are listed lowest first, and the birefringence is their spread.", "Tensors have x along a and y in the plane of a and b, and a Born tensor is that of the atom at its site's listed position, with a row for each direction of the field. An element's sites are numbered in the structure's order.", "The listed frequencies are harmonic, at Γ and transverse, with each degenerate set given once. Stability away from Γ wasn't calculated.", "The remaining notes are on the crystal's structure and ground state.", "The gap of an oxide of Zn, Cd, In or tetravalent Sn in r²SCAN is often half the real one."], "structure": {"cell": {"a": 3.279, "c": 32.831}, "sites": [["Zn", "4e", 0, 0, 0.1713], ["Zn", "4f", "1/3", "2/3", 0.0928], ["In", "2a", 0, 0, 0], ["Ga", "2c", "1/3", "2/3", 0.25], ["O", "2b", 0, 0, 0.25], ["O", "4e", 0, 0, 0.1114], ["O", "4f", "1/3", "2/3", 0.0331], ["O", "4f", "1/3", "2/3", 0.19]], "relaxed_in": "r²SCAN", "starting_structure": "a calculated one from the Materials Project"}, "values": {"static_permittivity": 10.2, "electronic_permittivity": 4.15, "ionic_permittivity": 6.02, "refractive_index": 2.04, "principal_refractive_indices": [2.038, 2.039, 2.039], "birefringence": 0.001, "reflectance_below_the_gap": 0.117, "electronic_polarisability_Å3_per_formula_unit": 18.7, "static_permittivity_tensor": [[9.65, 0, 0], [0, 9.65, 0], [0, 0, 11.2]], "electronic_permittivity_tensor": [[4.16, 0, 0], [0, 4.16, 0], [0, 0, 4.15]], "born_charges_e": [{"site": "Zn1", "mean": 2.13, "tensor": [[2.02, 0, 0], [0, 2.02, 0], [0, 0, 2.35]]}, {"site": "Zn2", "mean": 2.14, "tensor": [[2.11, 0, 0], [0, 2.11, 0], [0, 0, 2.2]]}, {"site": "In", "mean": 3.13, "tensor": [[3.47, 0, 0], [0, 3.47, 0], [0, 0, 2.45]]}, {"site": "Ga", "mean": 3.03, "tensor": [[2.84, 0, 0], [0, 2.84, 0], [0, 0, 3.4]]}, {"site": "O1", "mean": -2.13, "tensor": [[-2.27, 0, 0], [0, -2.27, 0], [0, 0, -1.83]]}, {"site": "O2", "mean": -2.09}, {"site": "O3", "mean": -2.1, "tensor": [[-2.05, 0, 0], [0, -2.05, 0], [0, 0, -2.21]]}, {"site": "O4", "mean": -2.09, "tensor": [[-2.01, 0, 0], [0, -2.01, 0], [0, 0, -2.25]]}], "infrared_active_frequencies_cm-1": [46, 78, 113, 146, 216, 263, 351, 359, 389, 423, 480, 575, 587, 623], "permittivity_that_each_adds": [0.28, 0.01, 0.39, 0.01, 0.17, 0.0, 1.72, 1.56, 0.9, 0.58, 0.22, 0.02, 0.17, 0.01], "other_optical_frequencies_cm-1": [26, 30, 60, 63, 70, 71, 72, 101, 101, 140, 146, 178, 190, 233, 250, 257, 343, 343, 351, 388, 388, 389, 423, 424, 424, 445, 555, 555, 560, 570, 570, 601, 633, 638, 638], "highest_polar_longitudinal_frequency_cm-1": 634}, "ground_state": {"method": "r²SCAN", "program": "dft", "energy_above_hull_meV_per_atom": 13, "magnetic_order": "none"}, "notes_on_the_results": {"notes": ["Of the 6.02 that the ions add to the mean permittivity, 1.72 comes from the vibration at 351 cm⁻¹ (kinetic energy 80% O and 18% In), 1.56 from that at 359 cm⁻¹ (70% O and 26% Ga) and 0.90 from that at 389 cm⁻¹ (84% O and 15% Zn). The lowest vibration that adds 0.1 or more is at 46 cm⁻¹ (44% In, 23% Zn, 19% O and 14% Ga), and adds 0.28. The polar vibrations' mean frequency, weighted by what each adds and taken over inverse squares, is 173 cm⁻¹.", "The lowest optical vibration's kinetic energy is 58% Zn, 23% Ga and 19% O, and the highest one's 94% O.", "The structure's symmetry forbids piezoelectricity."]}, "run_times": {"this_property": ["r²SCAN DFPT Γ-point phonons, permittivity and Born charges with their ground state (26 atoms, 64 k-points, 800-point k-mesh for the field's response in a reduced basis): 8.5 min on 16 vCPUs (AMD EPYC)."]}}